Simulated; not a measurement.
{"material": "amorphous C₄₈N₂₂Si₁₆H₁₄ at 2.307 g/cm³", "nominal_atomic_percent": {"C": 48.0, "H": 14.0, "N": 22.0, "Si": 16.0}, "how_its_cells_were_made": "Learned potentials (NEPs) cooled 6 melts of about 111 atoms (starting temperature 4000 K) at 8.8 to 35 K/ps, at the stated density. Of several coolings of each, the amorphous one of lowest energy was annealed by the learned potential PET-MAD. The amorphous ones were 5 from NEP89. VASP, in r²SCAN+rVV10 without spin, then relaxed each glass's atoms at 0 K. Springs hindered gas molecules from forming while it was hot. The density is an input. So fast a quench leaves far more dangling bonds than a real film has, and the composition may really crystallise or unmix.", "remarks": ["Some of these results are doubtful; see the notes after them."], "cell": "Number 3 of 5. One cell's values scatter about the glass's.", "atoms_in_the_cell": {"C": 53, "H": 16, "N": 24, "Si": 17}, "structure": {"method": "A learned potential's quench, last relaxed in r²SCAN+rVV10 by our DFT code.", "cubic_cell_side_angstrom": 10.181, "positions_angstrom": {"C": [[9.27, 7.03, 9.1], [3.08, 8.21, 2.39], [9.74, 6.1, 4.4], [2.91, 9.6, 6.54], [7.72, 5.23, 9.95], [8.83, 4.6, 6.31], [7.55, 10.11, 10.18], [0.84, 7.65, 6.69], [2.84, 9.58, 8.99], [1.45, 4.34, 3.47], [9.2, 6.4, 7.77], [2.04, 4.44, 4.82], [1.38, 4.93, 5.92], [8.26, 2.45, 7.57], [0.16, 8.06, 2.87], [7.86, 4.59, 8.67], [7.03, 3.04, 0.76], [0.38, 6.65, 3.27], [5.67, 7.61, 2.09], [10.1, 3.59, 0.08], [8.55, 5.19, 7.64], [2.12, 8.54, 1.39], [9.91, 9.29, 8.18], [6.61, 9.8, 1.13], [9.14, 2.38, 5.27], [0.9, 8.71, 7.54], [7.72, 1.08, 9.42], [1.06, 5.43, 2.68], [7.63, 7.77, 0.42], [2.85, 8.93, 0.12], [4.34, 8.13, 1.73], [9.16, 8.51, 9.03], [8.16, 6.58, 10.04], [8.18, 8.9, 9.89], [0.65, 0.22, 1.68], [7.83, 5.51, 3.01], [10.13, 5.48, 5.77], [4.19, 8.58, 0.44], [10.03, 6.66, 6.7], [7.3, 2.4, 9.71], [8.82, 3.08, 6.37], [6.65, 8.28, 1.22], [7.25, 4.42, 0.84], [7.71, 5.08, 5.35], [7.04, 5.13, 2.09], [8.41, 5.72, 4.19], [8.46, 1.16, 8.13], [6.33, 7.84, 3.38], [7.64, 3.21, 8.58], [9.54, 0.83, 1.85], [2.16, 9.38, 7.68], [9.52, 0.36, 7.73], [0.83, 8.89, 1.9]], "H": [[1.76, 2.13, 6.99], [9.5, 2.88, 4.38], [9.14, 3.28, 0.48], [7.41, 7.92, 3.33], [1.73, 7.43, 6.11], [7.07, 4.25, 5.04], [4.21, 6.7, 9.19], [10.12, 0.77, 6.92], [9.27, 1.67, 1.21], [7.07, 5.83, 5.83], [1.09, 0.52, 0.72], [8.96, 1.32, 5.24], [5.59, 10.15, 0.92], [4.98, 8.58, 9.89], [6.18, 8.7, 7.27], [0.07, 6.74, 9.53]], "N": [[3.12, 0.84, 3.99], [4.56, 3.06, 8.9], [5.75, 8.14, 4.51], [8.72, 0.43, 2.79], [3.88, 7.1, 6.29], [1.95, 5.16, 7.22], [1.53, 3.1, 2.71], [4.01, 0.23, 8.78], [4.4, 4.34, 6.35], [4.64, 1.64, 6.26], [4.56, 4.51, 1.33], [4.49, 5.8, 3.83], [6.02, 9.6, 6.81], [2.36, 4.34, 10.02], [2.96, 8.22, 3.82], [0.1, 3.51, 9.0], [4.59, 3.06, 3.76], [4.34, 5.78, 8.78], [0.79, 0.17, 4.36], [2.37, 2.56, 7.69], [6.56, 2.4, 1.95], [6.11, 0.63, 4.12], [3.98, 1.74, 1.17], [8.32, 9.19, 5.11]], "Si": [[3.94, 4.38, 4.68], [9.5, 9.41, 3.99], [4.83, 2.91, 2.05], [4.06, 4.48, 9.86], [1.29, 4.21, 1.21], [4.5, 0.12, 7.07], [6.72, 9.51, 5.22], [4.18, 1.63, 9.76], [1.63, 1.33, 3.21], [5.3, 5.73, 2.31], [6.96, 0.82, 2.61], [1.66, 3.94, 8.46], [4.18, 7.29, 4.7], [3.69, 5.73, 7.16], [2.36, 9.65, 4.75], [4.03, 2.91, 7.21], [4.64, 1.52, 4.52]]}}, "density": {"method": "It's an input.", "g_per_cm3": 2.31}, "pressure": {"method": "The static pressure at that density, in r²SCAN+rVV10 by our DFT code.", "known_error": "It was within 1.5 GPa of VASP's in 19 films. It depends on the quench, and isn't a prediction of a deposited film's stress.", "gpa": -0.9}, "thermal_conductivity": {"method": "Calculated by the harmonic theory of Allen and Feldman, in r²SCAN+rVV10 without spin, by our plane-wave PAW DFT code. That relaxed the cell's atoms again at its volume, to 0.003 eV/Å, and found its force constants by perturbation theory, at 500 eV and the k-point (¼, ¼, ¼). They were interpolated to 4×4×4 wavevectors. The long-ranged forces of the Born charges are left out in this cell, where the filled and empty levels at that k-point, which may be a defect's, lie within 0.5 eV, and the levels there are smeared by 0.05 eV. A mode's diffusivity sums its couplings to the others by the heat flux, and we gave that sum's delta function a Gaussian's standard deviation of 2.2 meV, which is four spacings of the lower half of the modes. The modes have Bose–Einstein statistics, and the structure is frozen at every temperature. Anharmonicity, the long free paths of sound waves, any electrons' heat and a film's interfaces are left out.", "known_error": "It failed its check, and can read far too low. For 17 films of silicon nitride, silicon and carbon at room temperature, it gave a median 0.7 of the measured value, and 0.4 to 1.0 for eight in ten. It told them apart no better than one constant does. Hydrogenated silicon came out at a third of the measured value, and a bulk diamond-like carbon at under a tenth. Three carbon films read 0.8 to 1.5 at room temperature, and 0.4 to 0.9 at 100 K.", "cautions": ["Some of these results are doubtful; see the notes after them."], "at_300_k_w_per_m_k": 1.11, "along_x_y_and_z_at_300_k_w_per_m_k": [0.833, 1.23, 1.26], "by_temperature_w_per_m_k": {"100 K": 0.406, "150 K": 0.647, "200 K": 0.841, "250 K": 0.991, "300 K": 1.11, "400 K": 1.27, "500 K": 1.37, "600 K": 1.44}, "notes_on_the_results": {"cautions": ["In this cell, halving or doubling the Gaussian changes the value at 100 K by 13%."]}}, "notes_on_the_results": {"remarks": ["1 of the 6 melts ended with crystallites or stacked layers, and is left out."]}, "run_times": ["r²SCAN+rVV10 relaxation, perturbation theory and Allen–Feldman sums in our DFT code (110 atoms): 467 s on 16 vCPUs (AMD EPYC)."]}